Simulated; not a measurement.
{"property": "core-level binding energies and their shifts (XPS)", "surface": "Si₀.₅Ge₀.₅(100)-(2×1), with one H on each dimer atom", "species": "N2O (nitrous oxide), after a reaction on the surface. It is split into N2 (with no bond to the surface) and O (bonded to the surface's Si). Within the adsorbate 1 N–O bond opened. Within the slab 1 Si–Si bond opened.", "structure_from": "r²SCAN+rVV10 in our DFT code relaxed it, after a search with a learned potential. That search was for the whole adsorbate and met this product on the way, so other products may lie lower, and the barrier to it wasn't calculated. In that functional it lies at -4.11 eV from the clean slab and the free adsorbate.", "series": ["Core levels of the products of the adsorption of oxidants on Si₀.₅Ge₀.₅(100)-(2×1), with one H on each dimer atom, changing the oxidant", "Core levels of the products of the adsorption of N2O on H-ended (100) faces, changing the semiconductor", "Core levels of the products of the adsorption of N2O on Si₀.₅Ge₀.₅(100), changing how the surface is ended"], "slab": "The slab was cut from the bulk crystal, with 7 atomic layers and an H-capped back. The lowest 2 layers and their H are held. Here its cell has 28 Si, 28 Ge, 24 H, 2 N and O in all, on 1.22 nm², which makes 0.82 of the added species per nm². The alloy is one random arrangement, with each layer half Ge and every dimer Si–Ge, whereas Ge gathers at a real face.", "definition": "A binding energy is the energy that takes one electron out of that atom's core shell, with the other electrons relaxed and the nuclei held, as in the main line of an X-ray photoelectron spectrum (XPS). It counts from the clean face's vacuum level, with the substrate's own lines held where they are on the clean face, as spectra are aligned in practice. A measured spectrum counts from the sample's Fermi level, and so lies several eV lower, so it's the distances between the lines here, the substrate's included, that compare with one. A shift is this line less the other, so that a positive one is a higher binding energy. Its initial-state part is the change in the depth of the shell's Kohn–Sham level without a hole, and its final-state part is the rest, which is negative where the hole is better screened. Satellites, multiplets and vibrations are left out.", "method": "Plane-wave PAW DFT in VASP 6.6.1, in r²SCAN, HSE06 and PBEsol, all on that one structure, with a cutoff of 450 eV, real-space projectors, Gaussian smearing of 0.05 eV, a shifted 2×2 mesh, and the Coulomb kernel cut off across the vacuum. The PAW files are Si_GW, Ge_d, H, N_GW and O. Each energy is the difference of two self-consistent total energies, with and without the hole (ΔSCF). The hole is spherical and has no spin, and the rest of the core is frozen. The runs have no spin. The electron leaves the slab. Our own classical correction turns the thin slab, with a hole in every cell, into a thick solid with one hole. It treats the hole as a charge in a layered dielectric (after Komsa and Pasquarello, Phys. Rev. Lett. 110, 095505, 2013), whose permittivity is the slab's own answer to a field in r²SCAN. With a hole the bands' fillings are held, with few or no empty bands, so VASP's warnings of too few bands and of their order are expected. The energy is minimised until a step gains under 3 meV, or for at most 16 steps (twice, if those still gain over 30), in PBEsol from the ground state's orbitals, and then in each other functional from the last one's. That aims at the state which grows out of the ground state, though where the hole pulls an empty level down, electrons can drift into it. Ge's 3d shell is in the valence, so a hole in its 3p shell stands in for one in 3d. HSE06 took one point of that mesh, plus r²SCAN's change from there to the whole mesh. Charges are Bader's, from critic2, and count the hole's own. They're only a rough guide to a shift, since a hole makes its atom's basin swell, and the border between two atoms of one element moves easily. So a species' gain of Bader electrons overstates what the hole draws from the slab, most of all where its atom is bonded to the surface. A bond here is a distance within about 0.4 Å of the sum of two covalent radii.", "scale": "The calculation gives only differences, so each functional is made to match one measured line of each element, which no shift depends on: O 1s at 539.9 eV in H2O gas (as given by Ozaki et al., 2016); N 1s at 405.52 eV in NH3 gas (as given by Jana and Herbert, 2023); Si 2p3/2 at 107.1 eV in SiH4 gas (our estimate from the 107.3 eV that Ozaki et al., 2016 give for Si 2p, which we take for the doublet's centre); Ge 3d5/2 at 36.85 eV in GeH4 gas (our estimate from the unresolved doublet's 36.9 eV in Perry and Jolly, 1973, on a later calibration).", "known_errors": "Our lab check was on bare and ended faces of Si, Ge, diamond and SiC, small organic molecules on Si and Ge, and bare III–V faces. r²SCAN missed 31 measured shifts between two lines of one element in one sample by 0.12 eV on average, or 25% of their mean size (HSE06 by 0.12 eV and PBEsol by 0.14 eV), and by 0.6 at most, and had the right sign in 24 of the 25 of 0.2 eV or more. It missed 6 distances between lines of unlike elements by 0.17 eV on average, or 0.06% (HSE06 by 0.16 eV and PBEsol by 0.24 eV), and by 0.3 at most. In a change of those from one species or surface to another it missed by 0.23 eV, or 25% of the changes' mean size. That met our own marks. On the molecules by which we chose the PAW files, r²SCAN's shifts differed on average from those of all-electron PySCF, whose whole core relaxes, by 0.03 eV for O (2%; 8 molecules; 0.05 eV in the final-state part alone), 0.04 eV for N (1%; 8 molecules; 0.02 eV in the final-state part alone), 0.18 eV for Si (7%; 6 molecules; 0.11 eV in the final-state part alone) and 0.04 eV for Ge (1%; 5 molecules; 0.10 eV in the final-state part alone). In tests on a few insulators and semiconductors, a line moved by 0.03 eV on average and 0.16 at most with the holes twice as far apart, at the same coverage (21 holes, in PBEsol); by 0.03 eV on average and 0.10 at most with a thicker slab (9 holes, in PBEsol); by 0.01 eV on average and 0.08 at most with a finer k-mesh (15 holes, in PBEsol); by 0.03 eV on average and 0.13 at most with a cutoff of 600 eV and exact projectors (9 holes, in r²SCAN). Between our thin slabs of one compound, the distance of the substrate's own lines from each other varies by up to about 0.4 eV (0.7 in SrTiO₃). No shift of a surface species from a free molecule was checked against measurements, and such a one also has the error of the face's vacuum level. The lines are for this coverage, and include the field of the species in the other cells. In three PBEsol tests outside metals, a quarter of the coverage moved a line by 0.14 to 0.37 eV, or 14 to 27% of the species' change to the vacuum level. A line also depends on its structure: bonds 0.02 Å shorter moved one molecule's Hf 4f by 0.22 eV.", "substrate": {"about": "Its own lines are of a hole on one atom near the clean slab's middle, which is only 4 Å under its outermost atoms, moved by their initial-state shifts to the mean of that element's atoms there.", "binding_energy_eV": {"Si 2p3/2": {"r²SCAN": 103.95, "HSE06": 104.0, "PBEsol": 104.08}, "Ge 3d5/2": {"r²SCAN": 33.63, "HSE06": 33.68, "PBEsol": 33.69}}, "standard_deviation_of_those_atoms'_levels_in_r²SCAN_eV": {"Si": 0.18, "Ge": 0.12}, "electronic_permittivity_in_the_slab's_middle_in_r²SCAN": 12.3, "change_of_the_vacuum_level_from_the_clean_face's_in_r²SCAN_eV": 0.06}, "lines": [{"line": "O 1s", "atom": "O1", "which_is": "O, bonded to 2 Si of the surface", "atoms_like_it_with_itself": 1, "bond_lengths_ang": {"surface Si": [1.64, 1.65]}, "height_over_the_clean_face's_outermost_heavy_atom_ang": -0.1, "binding_energy_eV": {"r²SCAN": 535.86, "HSE06": 535.75, "PBEsol": 535.88}, "shifts": [{"from": "free N2O's O bonded to N", "eV": {"r²SCAN": -5.95, "HSE06": -5.94, "PBEsol": -5.94}, "initial-state_part_in_r²SCAN_eV": -2.48, "final-state_part_in_r²SCAN_eV": -3.47}], "in_r²SCAN": {"bader_charge_without_and_with_the_hole_e": [-1.65, -0.98], "species'_gain_of_bader_electrons_with_the_hole": 0.32, "correction_for_the_hole's_images_already_included_eV": 2.29}}, {"line": "N 1s", "atom": "N2", "which_is": "N in N2 (which has no bond to the surface), bonded to N", "atoms_like_it_with_itself": 2, "bond_lengths_ang": {"N": [1.09]}, "height_over_the_clean_face's_outermost_heavy_atom_ang": 3.0, "doubt": "Its energy was slow to settle, probably as electrons drifted into a level that the hole pulls down. So every functional's value may include some or all of that transfer, and a measured line may be split, or lie higher. The hole draws much of an electron from the slab, although its species has no bond to the surface. That state may be weak in a spectrum, whose main line would then lie higher.", "binding_energy_eV": {"r²SCAN": 405.79, "HSE06": 406.28, "PBEsol": 405.71}, "shifts": [{"from": "free N2O's N bonded to N", "eV": {"r²SCAN": -2.73, "HSE06": -2.45, "PBEsol": -2.76}, "initial-state_part_in_r²SCAN_eV": 0.1, "final-state_part_in_r²SCAN_eV": -2.83}], "in_r²SCAN": {"bader_charge_without_and_with_the_hole_e": [null, -0.58], "species'_gain_of_bader_electrons_with_the_hole": 0.66, "correction_for_the_hole's_images_already_included_eV": 2.42}}, {"line": "Si 2p3/2", "atom": "Si3", "which_is": "surface Si bonded to 2 Si and Ge, and to O of the species", "atoms_like_it_with_itself": 1, "bond_lengths_ang": {"Si": [2.37, 2.38], "Ge": [2.38], "species O": [1.65]}, "height_over_the_clean_face's_outermost_heavy_atom_ang": -1.3, "binding_energy_eV": {"r²SCAN": 104.8, "HSE06": 104.83, "PBEsol": 104.83}, "shifts": [{"from": "the substrate's own line", "eV": {"r²SCAN": 0.84, "HSE06": 0.83, "PBEsol": 0.75}, "initial-state_part_in_r²SCAN_eV": 0.46, "final-state_part_in_r²SCAN_eV": 0.38}], "in_r²SCAN": {"bader_charge_without_and_with_the_hole_e": [1.01, -0.03], "correction_for_the_hole's_images_already_included_eV": 2.21}}, {"line": "Si 2p3/2", "atom": "Si4", "which_is": "surface Si bonded to H and 2 Ge, and to O of the species", "atoms_like_it_with_itself": 1, "bond_lengths_ang": {"H": [1.49], "Ge": [2.37, 2.44], "species O": [1.64]}, "height_over_the_clean_face's_outermost_heavy_atom_ang": 0.3, "binding_energy_eV": {"r²SCAN": 105.04, "HSE06": 105.06, "PBEsol": 105.03}, "shifts": [{"from": "the substrate's own line", "eV": {"r²SCAN": 1.09, "HSE06": 1.06, "PBEsol": 0.95}, "initial-state_part_in_r²SCAN_eV": 0.46, "final-state_part_in_r²SCAN_eV": 0.63}], "in_r²SCAN": {"bader_charge_without_and_with_the_hole_e": [1.73, 0.96], "correction_for_the_hole's_images_already_included_eV": 2.31}}], "agreement_of_the_functionals": {"shifts_whose_sign_they_agree_on": 4, "shifts_whose_sign_they_disagree_on": 0, "their_mean_span": "0.14 eV, or 5% of the shifts' mean size"}, "clean_face's_top_atoms'_binding_energies_in_r²SCAN_eV": ["Si bonded to H and 3 Ge, 0.0 Å deep: 104.17", "Si bonded to H, Si and 2 Ge, 0.1 Å deep: 104.14", "Si bonded to H, 2 Si and Ge, 0.1 Å deep: 104.13", "Si bonded to Si and 3 Ge, 1.3 Å deep: 103.95"], "structure": {"about": "In Å, with z along the outward normal. The atoms with lines are numbered, and the rest of the species and the slab's nearest atoms follow.", "cell_ang": [[11.067, 0.0, 0.0], [0.0, 11.067, 0.0], [0.0, 0.0, 23.0]], "atoms": ["O1 0.00 0.00 0.00", "N2 -0.79 1.31 3.08", "Si3 0.81 0.76 -1.22", "Si4 -0.36 -1.56 0.35", "N -0.74 1.96 2.20", "H -0.84 -1.59 1.76", "Si -0.70 2.09 -2.48", "Ge -2.05 -2.27 -1.15", "Si 1.98 -0.71 -2.68", "Ge 2.65 1.63 0.01", "Ge 1.55 -3.06 0.12", "H -3.60 2.28 1.47", "H -0.90 4.84 1.40", "H 2.19 2.01 1.43", "H 2.05 -3.53 1.49"]}, "run_times": ["the ground state of a slab in VASP, in PBEsol and then r²SCAN, with its answer to a field (83 atoms): 697 s on 16 vCPUs (AMD EPYC).", "the ground state of a slab in VASP, in PBEsol and then r²SCAN and then HSE06 (83 atoms): 1,203 s on 16 vCPUs (AMD EPYC).", "a core hole of a slab in VASP, in PBEsol and then r²SCAN, 4 runs (83 atoms): 372 to 992 s each on 16 vCPUs (AMD EPYC).", "a core hole of a slab in VASP, in PBEsol and then r²SCAN and then HSE06, 4 runs (83 atoms): 700 to 1,308 s each on 16 vCPUs (AMD EPYC, Intel Xeon)."]}